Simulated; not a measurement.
{"formula": "Ti2Pd3Au4", "space_group": "C2/m", "property": "Mössbauer parameters", "of": {"nucleus": "197Au"}, "method": {"name": "r²SCAN", "program": "dft", "known_error": "Those of linear gold(I) were 11 to 38% too small, and those of square-planar gold(III) up to 1.9 mm/s off, most of all where the measured one is near zero."}, "notes": ["Spin–orbit coupling is left out, which can move the gradients at and beside Au. In our tests it moved some heavy elements' by next to nothing, and Bi's in Bi₂Se₃ by over half.", "The line was fitted to shifts from −1.47 to +2.45 mm/s, so one outside that range may be further off."], "structure": {"cell": {"a": 9.137, "b": 3.914, "c": 8.56, "beta": 110.24}, "sites": [["Ti", "4i", 0.3285, 0, 0.7667], ["Pd", "2a", 0, 0, 0], ["Pd", "4i", 0.325, 0, 0.4367], ["Au", "4i", 0.0028, 0, 0.3317], ["Au", "4i", 0.3341, 0, 0.1091]], "relaxed_in": "r²SCAN", "starting_structure": "a calculated one from the Alexandria database"}, "values": {"sites": {"Au1": {"isomer_shift_mm_per_s": null, "quadrupole_splitting_mm_per_s": -0.5, "Vzz_1e21_V_per_m2": -4.46, "asymmetry": 0.61, "Vzz_axis": "at 27° to its shortest bond (to Pd)"}, "Au2": {"isomer_shift_mm_per_s": null, "quadrupole_splitting_mm_per_s": -0.51, "Vzz_1e21_V_per_m2": -4.73, "asymmetry": 0.26, "Vzz_axis": "along its bonds to Pd and Ti"}}}, "ground_state": {"method": "r²SCAN", "program": "dft", "energy_above_hull_meV_per_atom": 3, "magnetic_order": "none"}, "notes_on_the_results": {"notes": ["The parameters are for atoms at rest. Velocities are for the γ ray of 77.3 keV. The splitting has the sign of eQVzz, for the ground level's tabulated quadrupole moment Q of +547 mb (Stone, IAEA, INDC(NDS)-0833, 2021). A site's number counts its element's sites in the structure's order.", "At Au1 the isomer shift comes out as +2.26 mm/s.", "At Au2 the isomer shift comes out as +2.54 mm/s.", "By Löwdin's projections in the DFT code, Au1's d orbitals hold 9.64 electrons, and dxy + dx²−y² − (dxz + dyz)/2 − dz² is 0.00, with z along the axis of Vzz; Au2's d orbitals hold 9.63 electrons, and dxy + dx²−y² − (dxz + dyz)/2 − dz² is 0.00, with z along the axis of Vzz. These counts move charge from anions to cations, so they compare only between sites with like neighbours, and to about 0.03 electron. A positive imbalance makes Vzz more positive, but uneven p orbitals, which aren't counted, often outweigh it.", "The isomer shift is against a source in Pt, from the density at the nucleus by a straight line that is fitted to the measured shifts of 12 sites. It misses those by nearly a fifth of their range, so the shift isn't given as a value."]}, "run_times": {"this_property": ["r²SCAN single point with electric field gradients (9 atoms, 2,904 k-points): 67 s on 16 vCPUs (Intel Xeon).", "r²SCAN single point with electric field gradients on a coarser k-mesh as a check (9 atoms, 1,512 k-points): 46 s on 16 vCPUs (Intel Xeon).", "r²SCAN single point (9 atoms, 675 k-points): 19 s on 16 vCPUs (AMD EPYC).", "Together these used 35 vCPU-minutes."]}}